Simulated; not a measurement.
{"material": "amorphous Hf₅₀Al₂₈Si₂₂ oxide", "nominal_atomic_percent": {"Al": 9.79, "Hf": 17.48, "O": 65.03, "Si": 7.69}, "how_its_cells_were_made": "The learned potential PET-MAD-S 1.6 cooled 6 melts of about 102 atoms (starting temperature 4100 to 4400 K) at 90 to 97 K/ps, with its pressure corrected to DFT's, to 45% of their starting temperature, and then to 300 K in a few ps. VASP, in r²SCAN+rVV10 without spin, then relaxed each glass's atoms and volume at 0 K. Springs kept the hot anions from pairing. So fast a quench leaves more disorder than a real glass has, and the composition may really crystallise or unmix.", "cell": "Number 2 of 6. One cell's values scatter about the glass's.", "atoms_in_the_cell": {"Al": 10, "Hf": 18, "O": 67, "Si": 8}, "structure": {"method": "A learned potential's quench, last relaxed in r²SCAN+rVV10 by our DFT code.", "cubic_cell_side_angstrom": 10.752, "positions_angstrom": {"Al": [[7.14, 10.08, 5.21], [5.61, 5.57, 6.85], [5.17, 10.21, 2.83], [9.25, 3.35, 2.77], [9.04, 2.53, 0.15], [10.31, 5.32, 5.14], [3.99, 0.64, 5.29], [0.94, 9.9, 2.08], [9.86, 5.61, 0.3], [3.82, 2.82, 6.57]], "Hf": [[3.05, 8.68, 4.98], [1.63, 1.53, 0.52], [8.87, 5.11, 8.29], [6.24, 3.41, 4.48], [6.54, 2.93, 9.06], [6.57, 7.31, 9.07], [9.28, 2.43, 5.88], [8.77, 8.28, 1.0], [0.83, 9.32, 9.82], [2.6, 5.66, 5.17], [8.3, 0.42, 8.07], [8.52, 0.64, 2.83], [5.06, 10.23, 7.86], [1.46, 1.06, 7.04], [1.26, 2.35, 3.71], [10.38, 9.95, 5.14], [6.49, 10.53, 10.68], [1.52, 6.36, 8.12]], "O": [[10.01, 8.06, 4.93], [5.11, 2.09, 5.45], [5.54, 8.51, 2.89], [2.2, 7.71, 9.7], [5.18, 0.18, 1.26], [8.1, 2.23, 1.66], [10.18, 10.13, 3.16], [8.1, 2.81, 4.18], [6.09, 3.81, 0.01], [9.42, 9.34, 9.4], [1.51, 8.41, 2.94], [7.44, 8.39, 5.13], [8.78, 5.93, 4.55], [2.66, 1.95, 5.24], [10.17, 1.85, 2.85], [8.44, 6.61, 10.51], [10.58, 9.16, 0.84], [7.69, 2.28, 7.29], [10.45, 3.78, 4.24], [0.26, 1.43, 5.32], [6.48, 4.96, 5.51], [2.6, 7.31, 6.55], [1.38, 0.06, 8.71], [4.03, 4.66, 6.23], [6.52, 8.33, 0.42], [7.92, 1.28, 9.91], [6.89, 9.39, 8.89], [8.33, 7.84, 2.79], [2.69, 4.15, 3.68], [6.76, 5.06, 8.25], [3.55, 6.98, 4.15], [10.42, 6.78, 1.55], [5.67, 0.98, 9.11], [6.56, 0.13, 3.73], [5.81, 3.75, 2.66], [3.66, 0.87, 7.14], [2.9, 2.49, 10.12], [4.3, 9.22, 9.41], [4.8, 6.67, 9.75], [9.44, 4.32, 6.59], [2.21, 2.92, 7.59], [0.29, 8.01, 8.07], [1.56, 3.25, 1.73], [2.0, 5.96, 1.77], [10.59, 1.72, 10.69], [9.59, 4.15, 1.21], [1.65, 0.78, 2.54], [10.05, 1.31, 7.51], [3.94, 7.95, 1.0], [5.86, 6.09, 1.59], [0.9, 5.41, 6.43], [8.66, 0.38, 5.03], [8.55, 3.66, 9.58], [5.66, 7.25, 7.34], [1.57, 9.99, 5.78], [8.51, 7.15, 7.91], [10.59, 5.56, 9.36], [1.93, 10.25, 0.5], [4.6, 3.28, 8.24], [8.07, 10.24, 1.22], [4.5, 9.63, 5.96], [3.73, 10.43, 3.82], [9.25, 9.6, 6.94], [3.86, 4.4, 1.16], [2.67, 5.02, 9.02], [6.73, 10.69, 6.78], [0.8, 6.16, 4.03]], "Si": [[8.55, 7.51, 4.37], [3.08, 3.49, 8.91], [2.56, 4.49, 2.06], [9.48, 8.44, 8.03], [0.95, 6.9, 2.58], [5.46, 4.53, 1.3], [5.45, 7.66, 1.56], [3.78, 7.86, 10.14]]}}, "density": {"method": "The volume that VASP's r²SCAN+rVV10 gave after the learned potential's quench.", "known_error": "It was 4% from the measured density (root mean square) in 45 oxide glasses and dense films.", "g_per_cm3": 6.38}, "thermal_conductivity": {"method": "Calculated by the harmonic theory of Allen and Feldman, in r²SCAN+rVV10 without spin, by our plane-wave PAW DFT code. That relaxed the cell's atoms again at its volume, to 0.003 eV/Å, and found its force constants by perturbation theory, at 500 eV and Γ. They were interpolated to 4×4×4 wavevectors, with the long-ranged forces of the Born charges. A mode's diffusivity sums its couplings to the others by the heat flux, and we gave that sum's delta function a Gaussian's standard deviation of 1.3 meV, which is four spacings of the lower half of the modes. The modes have Bose–Einstein statistics, and the structure is frozen at every temperature. Anharmonicity, the long free paths of sound waves, any electrons' heat and a film's interfaces are left out.", "known_error": "It usually reads low, and it failed its check on films. For about 55 bulk oxide glasses at room temperature, it gave a median 0.8 of the measured value, and 0.65 to 1.1 for eight in ten. About a quarter of those were measured as diffusivities, which we multiplied by our own heat capacities. For 19 oxide and nitride films the median was 0.8 too, but that range was 0.5 to 1.6, and it predicted the changes between one laboratory's films no better than assuming none. In–Zn and In–Ga–Zn oxides read 0.45 to 0.75, and no oxide of Hf or Zr could be checked. Other temperatures are nearly unchecked, and the cold values can be much lower still, as Si₃N₄'s was at 100 K.", "at_300_k_w_per_m_k": 0.731, "along_x_y_and_z_at_300_k_w_per_m_k": [0.667, 0.74, 0.785], "by_temperature_w_per_m_k": {"100 K": 0.343, "150 K": 0.482, "200 K": 0.59, "250 K": 0.671, "300 K": 0.731, "400 K": 0.808, "500 K": 0.853, "600 K": 0.881}}, "dielectric_response": {"method": "Perturbation theory in r²SCAN+rVV10 by our DFT code, on a shifted 2×2×2 mesh, with the ions' part from the harmonic modes at Γ. One soft mode can dominate that part in a cell.", "known_error": "These weren't themselves checked against measurements. In 356 oxide cells both constants were a median 2% above those of a method in VASP, whose static constant erred by about 25% against measured oxides. That one was 1.6 to 1.8 times too high for five of nine films with much La or Zr, and only 0.4 to 0.6 of the four highest measured constants, those of Nb₂O₅, SrTa₂O₆, LaLuO₃ and a bismuth borate.", "electronic_dielectric_constant": 3.47, "static_dielectric_constant": 12.0, "mean_born_charges_e": {"Al": 2.94, "Hf": 4.6, "O": -2.1, "Si": 3.55}}, "run_times": ["r²SCAN+rVV10 relaxation, perturbation theory with a field and Allen–Feldman sums in our DFT code (103 atoms): 688 s on 16 vCPUs (AMD EPYC)."]}